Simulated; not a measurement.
{"formula": "YMg0.5Zn0.5", "space_group": "Pm-3m", "property": "random alloy", "of": {"alloy": "YMg1-xZnx", "x": 0.5}, "method": {"name": "r²SCAN on a special quasirandom cell of 60 atoms, at 0 K and without the entropy of mixing", "program": "The DFT code, and icet 4.0 for the arrangement", "known_error": "We have no test on such alloys, and in our tests on eight alloys of two metals, the mixing energy missed the measured or fitted one by 17 meV per atom on average, and by 48 in Cu–Au."}, "notes": ["Neither end member was found to have moments, and the cell was calculated without spin.", "The distances are means over each shared site's 8 nearest atoms.", "The formation energy is relative to hcp Y (ferromagnetic in r²SCAN, unlike the real metal; the moments lower that metal by about 40 meV per Y atom), hcp Mg and hcp Zn."], "values": {"mixing_energy_meV_per_atom": 19.2, "interaction_parameter_eV_per_shared_site": 0.153, "formation_energy_eV_per_atom": -0.23, "density_g_per_cm3": 4.44, "volume_Å3_per_atom": 25.0, "volume_above_vegards_law_percent": -0.5, "mean_nearest_neighbour_distances_Å": {"Y–Mg": 3.25, "Y–Zn": 3.15}}, "structure": {"cell": {"a": 3.684}, "sites": [["Y", "1a", 0, 0, 0], [{"Mg": 0.5, "Zn": 0.5}, "1b", 0.5, 0.5, 0.5]], "relaxed_in": "r²SCAN", "starting_structure": "one between the relaxed YMg and YZn, both begun in the structure of YMg, which is a measured one from the Crystallography Open Database"}, "ground_state": {"method": "r²SCAN", "program": "dft", "energy_above_hull_meV_per_atom": 19}, "notes_on_the_results": {"notes": ["The mixing energy takes the end members on the cell's own k-points, and would be 19.0 meV per atom with them on their usual meshes. In our tests on small cells of metals, the k-points left errors of up to 4 meV per atom in the mixing energy.", "The structure is the supercell's average, in YMg's symmetry, and the atoms lie up to 0.25 Å from its sites. A learned potential took the relaxation's first steps, and DFT finished it.", "Another structure of this formula, one from Alexandria in space group P4/mmm, lies 15 meV per atom below the crystal. That structure has a formation energy of −0.244 eV per atom and 25.2 Å³ per atom, and is listed with 4 atoms in its primitive cell. On its own mesh of k-points, that structure's gap is zero in r²SCAN."]}, "run_times": {"this_property": ["r²SCAN single point, 9 runs: from 2 s (2 atoms, 11×11×11 k-mesh, light settings) to 5 s (4 atoms, 512 k-points, spin-polarised, light settings) on 4 vCPUs (AMD EPYC), summing to 30 s.", "r²SCAN relaxation, 2 runs (2 atoms): 3 s (13×13×13 k-mesh, 2 steps) and 5 s (4,000 k-points, 4 steps) on 4 vCPUs (AMD EPYC).", "r²SCAN single point with band energies (2 atoms, 864 k-points, bands at 140 k-points): 3 s on 4 vCPUs (AMD EPYC).", "The learned potential PET-MAD, first guess at the structure, which DFT may not use (2 atoms): 17 s on 4 vCPUs (AMD EPYC).", "r²SCAN single point, 15 runs: from 4 s (2 atoms, 256 k-points, spin-polarised) to 26 s (2 atoms, 2,160 k-points) on 4 vCPUs (AMD EPYC), summing to 2.0 min.", "r²SCAN single point (60 atoms, 72 k-points): 1.9 min on 16 vCPUs (AMD EPYC).", "r²SCAN relaxation, 3 runs (2 atoms, 4 steps): from 9 s to 11 s (both of those: 2,048 k-points, spin-polarised) on 4 vCPUs (AMD EPYC), summing to 30 s.", "r²SCAN relaxation (60 atoms, 36 k-points, 4 steps): 2.9 min on 16 vCPUs (AMD EPYC).", "r²SCAN single point with band energies (2 atoms, 11×11×11 k-mesh, bands at 176 k-points): 5 s on 4 vCPUs (AMD EPYC).", "The learned potential PET-MAD, relaxations of the shaken end members, with the choice of their supercell (60 atoms): 29 s on 4 vCPUs (AMD EPYC).", "icet and the learned potential PET-MAD, search for a special quasirandom structure, and its relaxation to start DFT from (60 atoms): 44 s on 4 vCPUs (AMD EPYC).", "Together these used 96 vCPU-minutes.", "Its runs, timed or not, include those on its pure end members."]}}